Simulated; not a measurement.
{"formula": "V2RuRh", "space_group": "C2/m", "property": "electric field gradients and quadrupole couplings", "method": {"name": "r²SCAN", "program": "dft", "known_error": "In our tests on 74 crystals, none a known magnet or with a U, 83 quadrupole couplings lay typically 10% from the measured ones, but small ones can be far off, and in four salts with nearly degenerate d orbitals Fe's Mössbauer splittings were mostly 1.6 to 3 times too large."}, "notes": ["The gradients are for atoms at rest. Vzz is the tensor's principal value of largest size. A coupling is the size of eQVzz/h, for the isotope's tabulated quadrupole moment Q (Stone, IAEA, INDC(NDS)-0833, 2021).", "The gradients are those of the magnetic state, whose order, uneven filling of the orbitals or slight distortion can give a site a gradient or an asymmetry that the structure's symmetry forbids. Where it makes a site's atoms differ, the largest is given. An NQR line leaves out the hyperfine field of that order, which would split it.", "The remaining notes are on the crystal's structure and ground state.", "r²SCAN can give a metal moments that are too large, or that the real one lacks, and can choose the wrong order."], "caution": "Some of these results are doubtful; see the notes after them.", "structure": {"cell": {"a": 8.77, "b": 5.661, "c": 4.376, "beta": 97.27}, "sites": [["V", "8j", 0.1073, 0.246, 0.2152], ["Ru", "4i", 0.1407, 0, 0.7224], ["Rh", "4i", 0.3598, 0, 0.2842]], "relaxed_in": "r²SCAN", "starting_structure": "a calculated one from the Alexandria database"}, "values": {"sites": {"V": {"Vzz_1e21_V_per_m2": -0.61, "asymmetry": 0.63, "Vzz_axis": "at 29° to its shortest bond (to V)", "isotope": "51V", "quadrupole_coupling_size_MHz": 0.769, "highest_NQR_line_MHz": 0.158}, "Ru": {"Vzz_1e21_V_per_m2": -1.71, "asymmetry": 0.17, "isotope": "101Ru", "quadrupole_coupling_size_MHz": 19.0, "highest_NQR_line_MHz": 5.67}, "Rh": {"Vzz_1e21_V_per_m2": 1.47, "asymmetry": 0.62}}}, "ground_state": {"method": "r²SCAN", "program": "dft", "energy_above_hull_meV_per_atom": 5, "magnetic_order": "antiferromagnetic"}, "notes_on_the_results": {"notes": ["By Löwdin's projections, V's d orbitals hold 3.84 electrons, and dxy + dx²−y² − (dxz + dyz)/2 − dz² is −0.08, with z along the axis of Vzz. These counts move charge from anions to cations, so they compare only between sites with like neighbours, and to about 0.03 electron. A positive imbalance makes Vzz more positive, but uneven p orbitals, which aren't counted, often outweigh it.", "At Ru and Rh, a coarser mesh of k-points may change the gradient by up to a quarter, or by 0.04 × 10²¹ V/m² where it is small."]}, "run_times": {"this_property": ["r²SCAN single point with electric field gradients, 2 runs (16 atoms, spin-polarised): 71 s (420 k-points) and 2.6 min (864 k-points) on 16 vCPUs (AMD EPYC).", "r²SCAN single point (16 atoms, 500 k-points, spin-polarised): 1.8 min on 16 vCPUs (AMD EPYC).", "Together these used 89 vCPU-minutes."]}}